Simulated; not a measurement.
{"formula": "CaRu2Zn3", "space_group": "P6/mmm", "property": "relaxed structure and formation energy", "method": {"name": "r²SCAN", "program": "dft", "known_error": "On alloys and other crystals with few anions or none in our tests, it missed measured formation enthalpies by 0.05 eV per atom and volumes by 1.5% on average. Its competing phases and elements may have used any of our builds. Put on one zero, their energies agreed within 0.13 meV per atom in nine of ten, but about one magnetic run in fifty ended in another state."}, "notes": ["A learned potential took the relaxation's first steps, and DFT finished it. No distortion of lower symmetry was looked for, except any that an order of spins or orbitals brings, so the crystal may be unstable against one.", "The hull is built from a list of measured and predicted phases of these elements, in the same method. Most of those were relaxed by a learned potential and then loosely by DFT, which in a few left the potential's cell as it was.", "In our tests the cohesive energies of 22 transition metals missed by 0.4 eV per atom on average, and a compound carries its elements' errors in proportion.", "The states at the Fermi level are averaged over about 0.1 eV.", "The formation energy is relative to fcc Ca, hcp Ru and hcp Zn.", "Our list of phases has no other structure of this formula, so none was compared."], "structure": {"cell": {"a": 5.246, "c": 4.165}, "sites": [["Ca", "1a", 0, 0, 0], ["Ru", "2c", "1/3", "2/3", 0], ["Zn", "3g", 0.5, 0, 0.5]], "relaxed_in": "r²SCAN", "before_relaxation": {"source": "a calculated one from the Alexandria database", "space_group": "P6/mmm", "cell": {"a": 5.293, "c": 4.225}, "sites": [["Ca", "1a", 0, 0, 0], ["Ru", "2c", "1/3", "2/3", 0], ["Zn", "3g", 0.5, 0, 0.5]]}}, "values": {"formation_energy_eV_per_atom": -0.129, "energy_above_hull_meV_per_atom": 69, "cohesive_energy_eV_per_atom": 3.31, "band_gap_eV": 0.0, "states_at_fermi_level_per_eV_per_atom": 0.35, "unenhanced_sommerfeld_coefficient_mJ_per_K2_per_mol_of_atoms": 0.84, "density_g_per_cm3": 7.33, "volume_Å3_per_atom": 16.55, "magnetic_order": "none", "dimensions_of_bonding": 3, "is_polar": false, "nearest_neighbours_Å": {"Ru–Zn": 2.57, "Ca–Ru": 3.03}, "neighbours": {"Ca": "6 Ru at 3.03 Å and 12 Zn at 3.35 Å", "Ru": "6 Zn at 2.57 Å, 3 Ru at 3.03 Å and 3 Ca at 3.03 Å", "Zn": "4 Ru at 2.57 Å, 4 Zn at 2.62 Å and 4 Ca at 3.35 Å [distorted icosahedron]"}, "lowest_mixture_of_other_formulas": [{"formula": "CaZn2", "space_group": "Imma", "share_of_atoms": 0.5, "formation_energy_eV_per_atom": -0.318, "structure_is_from": "the Materials Project"}, {"formula": "Ru", "share_of_atoms": 0.278}, {"formula": "RuZn3", "space_group": "I4/mmm", "share_of_atoms": 0.222, "formation_energy_eV_per_atom": -0.175, "structure_is_from": "the Materials Project"}], "energy_above_that_mixture_meV_per_atom": 69}, "notes_on_the_results": {"notes": ["No lower state came from starting with parallel or opposed spins."]}, "run_times": {"relaxation_and_ground_state": ["The learned potential PET-MAD, first guess at the structure, which DFT may not use (6 atoms): 9 s on 4 vCPUs (AMD EPYC).", "r²SCAN single point, 12 runs: from 3 s (6 atoms, 432 k-points, light settings) to 14 s (12 atoms, 245 k-points, spin-polarised, light settings) on 4 vCPUs (AMD EPYC), summing to 1.8 min.", "r²SCAN single point, 2 runs (12 atoms, spin-polarised, light settings): 9 s (240 k-points) and 11 s (216 k-points) on 16 vCPUs (AMD EPYC).", "r²SCAN relaxation (6 atoms, 441 k-points, 4 steps): 11 s on 4 vCPUs (AMD EPYC).", "r²SCAN single point with band energies (6 atoms, 640 k-points, bands at 209 k-points): 7 s on 4 vCPUs (AMD EPYC).", "Together these used 14 vCPU-minutes."]}}